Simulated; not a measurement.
{"formula": "Ta3AlC", "space_group": "Cmcm", "property": "Bader charges", "method": {"name": "r²SCAN, with Bader's analysis of the density", "program": "our DFT code", "known_error": "In our tests on over 100 crystals, our DFT code's and VASP's mean charges of an element differed by 0.01 e in the median, and by about 0.3 e at most, in perchlorates, where our DFT code's match a calculation with all the electrons."}, "notes": ["A Bader charge is not an oxidation state: in a salt it's usually smaller, and in an alloy it also counts how the atoms share the space.", "Our own script averages the atoms' charges, and gives any maximum of the density on a bond between two like atoms of a non-metal or metalloid to those atoms.", "Electrons between the atoms, as in an electride, count as an atom's unless the density has a maximum there.", "The values leave out spin–orbit coupling."], "values": {"mean_charges_e": {"Ta": 0.78, "Al": -0.31, "C": -2.04}, "mean_basin_volumes_Å3": {"Ta": 16.0, "Al": 14.8, "C": 11.2}}, "structure": {"cell": {"a": 3.166, "b": 10.97, "c": 8.508}, "sites": [["Ta", "4c", 0, 0.0437, 0.25], ["Ta", "8f", 0, 0.3668, 0.0439], ["Al", "4c", 0, 0.744, 0.25], ["C", "4a", 0, 0, 0]], "relaxed_in": "r²SCAN", "starting_structure": "a calculated one from the Alexandria database"}, "ground_state": {"method": "r²SCAN", "program": "our DFT code", "energy_above_hull_meV_per_atom": 34, "magnetic_order": "none"}, "run_times": {"this_property": ["Our DFT code, r²SCAN single point with Bader charges (10 atoms, 648 k-points): 37 s on 4 vCPUs (AMD EPYC)."]}}